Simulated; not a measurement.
{"formula": "MnZnGa", "space_group": "Cmcm", "property": "magnetic ground state among collinear orders", "method": {"name": "r²SCAN", "program": "dft", "known_error": "On metals of V to Ni other than oxides and halides in our tests, it told rightly whether a magnet has a net moment or is an antiferromagnet in 82 of 96, made strong magnets' net moments 14% too large on average, and gave moments to 13 of 22 that have no magnetic order. Its competing phases and elements may have used any of our builds. Put on one zero, their energies agreed within 0.13 meV per atom in nine of ten, but about one magnetic run in fifty ended in another state."}, "notes": ["The moments are spins alone, and a site's is that within a sphere whose radius is about 0.4 of its atom's shortest bond.", "Plain r²SCAN's moments in the antiferromagnetic metals that we tested were about right where the measured ones are large, but 1 to 2 μB too high where those are about 2 μB or less. Plain r²SCAN also gives moments, small or large, to many metals that have no magnetic order.", "r²SCAN's large moments on Mn made several metals' volumes over 5% too large in our tests."], "caution": "Some of these results are doubtful; see the notes after them.", "structure": {"cell": {"a": 3.92, "b": 11.363, "c": 3.9}, "sites": [["Mn", "4c", 0, 0.2484, 0.25], ["Zn", "4c", 0, 0.9145, 0.25], ["Ga", "4c", 0, 0.5916, 0.25]], "relaxed_in": "r²SCAN", "starting_structure": "a calculated one from the Alexandria database"}, "values": {"magnetic_order": "antiferromagnetic", "kind_of_order_is_decided_in_this_method": true, "net_moment_μB_per_formula_unit": 0.0, "site_moments_μB": {"Mn": [3.47, -3.47]}, "list_of_orders": [{"order": "the ground state's order (spins opposed in half of the Mn–Mn pairs at 2.76 Å, half at 3.90 Å, half at 5.95 Å and none at 5.99 Å)", "energy_meV_per_magnetic_atom": -25}, {"order": "spins opposed in none of the Mn–Mn pairs at 2.76 Å, none at 3.90 Å, all at 5.95 Å and all at 5.99 Å", "energy_meV_per_magnetic_atom": -18.9}, {"order": "parallel spins", "energy_meV_per_magnetic_atom": 0}, {"order": "spins opposed in half of the Mn–Mn pairs at 2.76 Å, half at 3.90 Å, none at 5.95 Å and half at 5.99 Å", "energy_meV_per_magnetic_atom": 37}, {"order": "spins opposed in all of the Mn–Mn pairs at 2.76 Å, none at 3.90 Å, all at 5.95 Å and none at 5.99 Å", "energy_meV_per_magnetic_atom": 128}]}, "ground_state": {"method": "r²SCAN", "program": "dft", "energy_above_hull_meV_per_atom": 76}, "notes_on_the_results": {"notes": ["By their coarse meshes of k-points, the list's energies can be several meV off.", "Spins are opposed in half of the Mn–Mn pairs at 2.76 Å and in all at 3.90 Å. The spins form (001) layers 1.9 Å apart, two up and two down.", "This is the lowest state found from nine collinear starts. The list's distances and energies, per Mn, are from rougher runs with fewer k-points, on the structure relaxed from parallel spins. With the two compared states relaxed and with the full k-points, this state lies 31 meV per Mn below parallel spins. The list leaves out further states, from +44 up.", "By our own fit to the orders' energies, the couplings compete. So a non-collinear order, which this search leaves out, may be lower.", "In its magnetic order, a distortion strains the crystal by up to 0.4% and shifts atoms by up to 0.04 Å, which is averaged out in the structure that is given."]}}